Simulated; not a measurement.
{"formula": "Sr3P4O13", "space_group": "P-1", "property": "Seebeck coefficient against doping and temperature", "of": {"carriers": "holes"}, "method": {"name": "Boltzmann equation at a constant relaxation time, on r²SCAN's bands with spin–orbit coupling", "program": "The DFT code and BoltzTraP2 26.3.1", "known_error": "In our only tests with gaps over 1 eV in r²SCAN, on three oxides and TiCoSb, whose gaps reach 2.2 eV, it fell short of all 14 measured coefficients, typically by a third. Our checks add no k-points between the lines that a note describes, so a value can occasionally be off by several times what they show, above all where many bands cross near an edge, as in a supercell."}, "notes": ["Each mass is that of one parabolic band with as many holes and the same conductivity or Seebeck coefficient.", "While one sign of carrier conducts, the coefficient depends on how the relaxation time changes with energy, and not on its length. The second set of values has scattering in proportion to the density of states, which in doped crystals missed measurements by more, nearly always falling short, and sometimes had the wrong sign.", "The highest power factor is sought among the dopings of 10¹⁷ to 10²¹ per cm³ that give the coefficient the carriers' own sign, and leave the Fermi level within 0.5 eV of the gap.", "Doping only moves the Fermi level in the static crystal's bands, which is crude at 10²¹ per cm³. Phonon drag and polarons are left out, and whether the crystal can be so doped or so heated isn't calculated.", "The remaining notes are on the crystal's structure and ground state.", "The gap in r²SCAN is typically 20 to 30% too narrow, by our tests."], "caution": "Some of these results are doubtful; see the notes after them.", "values": {"net_doping_per_cm3": [1e+18, 1e+19, 1e+20, 1e+21], "seebeck_coefficient_microvolt_per_K": {"300 K": [723, 524, 325, 116], "600 K": [757, 558, 359, 156], "900 K": [786, 588, 389, 188]}, "seebeck_coefficient_with_scattering_by_density_of_states_microvolt_per_K": {"300 K": [732, 533, 334, 125], "600 K": [756, 557, 358, 152], "900 K": [779, 581, 382, 179]}, "seebeck_coefficient_by_axis_microvolt_per_K": {"best conducting": {"300 K": [723, 524, 325, 114], "600 K": [750, 552, 352, 146], "900 K": [774, 575, 376, 173]}, "second": {"300 K": [718, 520, 321, 128], "600 K": [795, 597, 399, 206], "900 K": [832, 634, 436, 239]}, "third": {"300 K": [765, 567, 368, 175], "600 K": [875, 676, 478, 287], "900 K": [913, 714, 516, 318]}}, "conductivity_over_relaxation_time_1e18_per_ohm_m_s": {"300 K": [0.0037, 0.037, 0.36, 3.1], "600 K": [0.0022, 0.022, 0.22, 1.9], "900 K": [0.0015, 0.014, 0.14, 1.3]}, "conductivity_over_relaxation_time_by_axis_1e18_per_ohm_m_s": {"best conducting": {"300 K": [0.01, 0.1, 1.0, 8.7], "600 K": [0.0061, 0.06, 0.6, 5.1], "900 K": [0.0037, 0.037, 0.37, 3.2]}, "second": {"300 K": [0.00069, 0.0069, 0.068, 0.55], "600 K": [0.00049, 0.0049, 0.048, 0.44], "900 K": [0.00039, 0.0039, 0.038, 0.36]}, "third": {"300 K": [0.00017, 0.0017, 0.016, 0.15], "600 K": [0.0002, 0.002, 0.02, 0.2], "900 K": [0.00023, 0.0023, 0.023, 0.23]}}, "fermi_level_below_the_valence_band_top_eV": {"300 K": [-0.18, -0.12, -0.06, 0.01], "600 K": [-0.4, -0.28, -0.16, -0.03], "900 K": [-0.63, -0.45, -0.27, -0.08]}, "conductivity_mass_in_electron_masses": {"300 K": [7.6, 7.6, 7.7, 9.0], "600 K": [13, 13, 13, 15], "900 K": [19, 19, 20, 22]}, "seebeck_mass_in_electron_masses": {"300 K": [5.9, 5.9, 5.8, 4.3], "600 K": [3.8, 3.8, 3.8, 3.2], "900 K": [3.2, 3.2, 3.2, 2.9]}, "highest_power_factor_over_relaxation_time_1e10_W_per_m_K2_s": {"300 K": 5.7, "600 K": 5.0, "900 K": 4.5}, "doping_at_that_power_factor_per_cm3": {"300 K": 4e+20, "600 K": 6e+20, "900 K": 9e+20}, "seebeck_coefficient_at_that_power_factor_microvolt_per_K": {"300 K": 199, "600 K": 201, "900 K": 202}, "gap_of_these_bands_eV": 6.14}, "structure": {"cell": {"a": 7.285, "b": 7.732, "c": 10.184, "alpha": 102.32, "beta": 103.46, "gamma": 94.49}, "sites": [["Sr", "2i", 0.2074, 0.2173, 0.1374], ["Sr", "2i", 0.2528, 0.0223, 0.7591], ["Sr", "2i", 0.2852, 0.7703, 0.376], ["P", "2i", 0.1365, 0.4612, 0.86], ["P", "2i", 0.1698, 0.1914, 0.4884], ["P", "2i", 0.3249, 0.8111, 0.0241], ["P", "2i", 0.361, 0.538, 0.6545], ["O", "2i", 0.0273, 0.1799, 0.5737], ["O", "2i", 0.0442, 0.4864, 0.2141], ["O", "2i", 0.095, 0.129, 0.3325], ["O", "2i", 0.1248, 0.2821, 0.8936], ["O", "2i", 0.1635, 0.9003, 0.9521], ["O", "2i", 0.2349, 0.6027, 1.002], ["O", "2i", 0.2395, 0.4049, 0.5157], ["O", "2i", 0.2935, 0.4669, 0.7743], ["O", "2i", 0.3163, 0.7202, 0.6418], ["O", "2i", 0.3464, 0.1065, 0.5433], ["O", "2i", 0.3772, 0.8851, 0.181], ["O", "2i", 0.4332, 0.4865, 0.3181], ["O", "2i", 0.4948, 0.808, 0.9633]], "relaxed_in": "r²SCAN", "starting_structure": "a measured one from the Crystallography Open Database"}, "ground_state": {"method": "r²SCAN", "program": "dft", "energy_above_hull_meV_per_atom": 0, "magnetic_order": "none"}, "notes_on_the_results": {"notes": ["The holes are so heavy that they may hop rather than move in bands, which the calculation assumes.", "The bands have a gap of 6.14 eV, against a gap of 6.14 eV without spin–orbit coupling.", "Within 0.3 eV of their top, the valence bands have maxima at Γ (one valley), at a point near k = (0.35, 0.29, −0.02) (2 valleys, 0.16 eV lower), at a point near k = (−0.47, 0.1, 0.23) (2 valleys, 0.20 eV lower) and at Γ (one valley, 0.25 eV lower). Here k is in the reciprocal axes of the conventional cell. Valleys with a barrier of under 15 meV between them count as one. Where two bands cross, the interpolation can make the crossing look like a valley.", "The sums count the calculated bands' states within 1.2 eV of the band edges, with BoltzTraP2's limit on the Fermi function's argument (fd._FD_XMAX) set to 60. For the second set, our script finds the mean squared velocity at each energy in bins of 0.005 meV, on up to eight randomly shifted k-meshes.", "BoltzTraP2 interpolated the bands from 484 k-points that symmetry leaves distinct, and misses further points near the edges by about 1 meV. The crystal's lattice planes lie up to 9.6 Å apart, so each k-point near a band edge was put on a line of 12 across the zone, at right angles to those planes. As a check, the sums were repeated with lines of half as many, and with a Fourier series that is smoother from one line to the next, each time with other random shifts. That changes the given tables of Seebeck coefficients and conductivities by 3% or less, with a coefficient's size taken as at least 86 μV/K and at most 500.", "The values without an axis are for grains of all orientations side by side. In so low a symmetry the axes are the conductivity's principal ones, which are found anew at each doping and temperature. It can conduct under 5% as well along the third as it does at best, so the coefficient there is of little use."]}, "run_times": {"this_property": ["r²SCAN+SOC single point with band energies, 3 runs (40 atoms, 24 k-points): from 36 s (bands at 7 k-points) to 2.9 min (bands at 107 k-points) on 16 vCPUs (AMD EPYC), summing to 5.2 min.", "r²SCAN+SOC single point with band energies, 3 runs (40 atoms, 24 k-points): from 5.9 min to 7.8 min (both of those: bands at 121 k-points) on 16 vCPUs (Intel Xeon), summing to 20 min.", "BoltzTraP2, band interpolation and Boltzmann transport, 3 runs (40 atoms, 20 bands): from 27 s to 32 s (both of those: 484 irreducible k-points) on 4 vCPUs (AMD EPYC), summing to 87 s.", "BoltzTraP2, band interpolation and search for valleys (40 atoms, 20 bands, 128 irreducible k-points): 4 s on 4 vCPUs (AMD EPYC).", "Together these used 6.7 vCPU-hours."]}}